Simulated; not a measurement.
{"formula": "Ba3Lu4O9", "space_group": "R3", "property": "surface energy and band edges", "of": {"face": "(0 1 -1 2)", "terminations": ["O, with Ba at 0.18 Å beneath it as cut", "BaO, with O at 0.61 Å, Ba at 0.78 Å, Lu at 1.52 Å and O at 1.63 Å beneath it as cut"]}, "method": {"name": "r²SCAN on a slab", "program": "dft"}, "notes": ["The slab's two sides differ, so its energy and stress are their means, and any pair of numbers is in the order of the terminations.", "The slab is bare and stoichiometric. A learned potential (PET-OMat) chose its cut.", "The remaining notes are on the crystal's structure and ground state.", "The gap in r²SCAN is typically 20 to 30% too narrow, by our tests."], "caution": "Some of these results are doubtful; see the notes after them.", "structure": {"cell": {"a": 5.999, "c": 24.866}, "sites": [["Ba", "3a", 0, 0, 0], ["Ba", "3a", 0, 0, 0.1617], ["Ba", "3a", 0, 0, 0.5829], ["Lu", "3a", 0, 0, 0.2987], ["Lu", "3a", 0, 0, 0.4234], ["Lu", "3a", 0, 0, 0.7373], ["Lu", "3a", 0, 0, 0.8623], ["O", "9b", 0.0009, 0.5413, 0.5808], ["O", "9b", 0.0137, 0.4429, 0.0247], ["O", "9b", 0.1133, 0.7645, 0.4684]], "relaxed_in": "r²SCAN", "starting_structure": "a calculated one from the Materials Project", "slab": {"atoms": 80, "thickness_A": 24.0, "surface_cell": {"a": 6.0, "b": 8.98, "gamma": 90.0}}}, "values": {"mean_surface_energy_J_per_m2": null, "ionisation_energy_eV": null, "electron_affinity_eV": null}, "ground_state": {"method": "r²SCAN", "program": "dft", "energy_above_hull_meV_per_atom": 0, "magnetic_order": "none"}, "notes_on_the_results": {"notes": ["As cut, the slab has an electric field inside, from a polar cut or from charge that passes between its sides, and it wasn't relaxed. Another termination of this face needn't have one. Such a field tilts a slab's levels, and makes its energy depend on its thickness. So its figures are unreliable, and none is given as a value.", "The cut breaks 13.0 Ba–O (2.69 to 3.27 Å) and 5.6 Lu–O (2.16 to 2.17 Å) bonds per nm², besides 3.7 Ba–O (3.39 to 3.43 Å) contacts, for the two new faces together."], "on_the_method": {"known_error": "None applies, since it gives no value."}}, "run_times": {"this_property": ["The learned potential PET-OMat, screening and relaxations of candidate slabs, 5 runs (at most 128 atoms): from 80 s (1 face) to 10 min (14 faces) on 16 vCPUs (AMD EPYC), summing to 20 min.", "r²SCAN single point, 26 runs: from 28 s (32 atoms, 28 k-points) to 42 min (80 atoms, 50 k-points, cell with vacuum) on 16 vCPUs, summing to 2.1 h.", "r²SCAN single point, 6 runs: from 15 s (16 atoms, 48 k-points) to 76 s (32 atoms, 6 k-points, cell with vacuum) on 4 vCPUs (AMD EPYC), summing to 2.9 min.", "r²SCAN single point (160 atoms, 25 k-points, cell with vacuum): 38 min on 32 vCPUs (AMD EPYC).", "r²SCAN relaxation in a fixed cell, 8 runs (cell with vacuum): from 2.2 min (32 atoms, 6 k-points, 6 steps) to 2.4 h (160 atoms, 4 k-points, 9 steps) on 16 vCPUs, summing to 3.8 h.", "r²SCAN single point with band energies, 4 runs (cell with vacuum): from 3.6 min (48 atoms, 12 k-points, bands at 29 k-points) to 43 min (160 atoms, 4 k-points, bands at 14 k-points) on 16 vCPUs (AMD EPYC), summing to 71 min.", "r²SCAN single point with band energies, 2 runs (16 atoms, bands at 1 k-point): 6 s (25 k-points) and 21 s (32 k-points) on 4 vCPUs (AMD EPYC).", "HSE06 single point with band energies (16 atoms, 25 k-points, bands at 2 k-points): 92 s on 16 vCPUs (Intel Xeon).", "HSE06 single point, 3 runs (6 k-points, cell with vacuum): from 12 min (32 atoms) to 39 min (48 atoms) on 16 vCPUs (AMD EPYC), summing to 71 min.", "Together these used 159 vCPU-hours.", "These runs were for 9 cuts of its faces together."]}}